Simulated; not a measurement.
{"formula": "Ta2CS2", "space_group": "P-3m1", "property": "electric field gradients and quadrupole couplings", "method": {"name": "r²SCAN+rVV10", "program": "dft", "known_error": "In our tests on 74 crystals, 83 quadrupole couplings of various elements lay typically 10% from the measured ones, and within 25% four times in five, though small ones can be far off."}, "notes": ["The gradients are for atoms at rest. Vzz is the tensor's principal value of largest size. A coupling is the size of eQVzz/h, for the isotope's tabulated quadrupole moment Q (Stone, IAEA, INDC(NDS)-0833, 2021).", "Spin–orbit coupling is left out, which can move the gradients at and beside Ta. In our tests it moved some heavy elements' by next to nothing, and Bi's in Bi₂Se₃ by over half."], "caution": "Some of these results are doubtful; see the notes after them.", "values": {"sites": {"Ta": {"Vzz_1e21_V_per_m2": -8.05, "asymmetry": 0.0, "isotope": "181Ta", "quadrupole_coupling_size_MHz": 617, "highest_NQR_line_MHz": 132}, "C": {"Vzz_1e21_V_per_m2": 0.08, "asymmetry": 0.0}, "S": {"Vzz_1e21_V_per_m2": -1.71, "asymmetry": 0.0, "Vzz_axis": "along c", "isotope": "33S", "quadrupole_coupling_size_MHz": 2.86, "highest_NQR_line_MHz": 1.43}}}, "structure": {"cell": {"a": 3.275, "c": 8.623}, "sites": [["Ta", "2d", "1/3", "2/3", 0.1369], ["C", "1a", 0, 0, 0], ["S", "2d", "1/3", "2/3", 0.6769]], "relaxed_in": "r²SCAN+rVV10", "starting_structure": "a calculated one from the Materials Project"}, "ground_state": {"method": "r²SCAN+rVV10", "program": "dft", "energy_above_hull_meV_per_atom": 14, "magnetic_order": "none"}, "notes_on_the_results": {"notes": ["At S, a coarser mesh of k-points changes the gradient by 7%.", "By Löwdin's projections, S's p orbital along the axis of Vzz holds 1.54 electrons, and the two across it 1.45 each on average. These counts move charge from anions to cations, so they compare only between sites with like neighbours, and to about 0.03 electron. So small an imbalance says little about the gradient.", "At Ta and C, a coarser mesh of k-points may change the gradient by up to a quarter, or by 0.04 × 10²¹ V/m² where it is small.", "The remaining notes are on the crystal's structure and ground state.", "The crystal lies 14 meV per atom above another structure of this formula, one from our own calculations in space group P3m1."]}, "run_times": {"this_property": ["r²SCAN+rVV10 single point with electric field gradients, 2 runs (5 atoms): 11 s (6,250 k-points) and 14 s (2,888 k-points) on 16 vCPUs.", "r²SCAN+rVV10 single point (5 atoms, 1,125 k-points): 10 s on 4 vCPUs (Intel Xeon).", "Together these used 7.3 vCPU-minutes."]}}